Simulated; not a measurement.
{"defect": "a dangling bond on N, backed by two Ga and one Al", "passivant": "H", "place": "1.3 Å into the Al₀.₂₅Ga₀.₇₅N from interface 2, the N face, (000-1), of Al₀.₂₅Ga₀.₇₅N under Al₂O₃", "stack": "Al₂O₃ on Al₀.₂₅Ga₀.₇₅N(0001)", "series": ["one dangling bond's passivants (at H167, a dangling bond on N, backed by two Ga and one Al) in a stack of Al₂O₃ on Al₀.₂₅Ga₀.₇₅N(0001), by the passivant", "H on the dangling bonds in a stack of Al₂O₃ on Al₀.₂₅Ga₀.₇₅N(0001)", "H, at the dangling bond that H167 leaves in a stack of Al₂O₃ on Al₀.₂₅Ga₀.₇₅N(0001), and in stacks of the same bonding, by the channel's share of Al"], "model": "The clean cell has 285 atoms and is 11.5 × 11.5 Å in the plane. It repeats 13 Å of Al₀.₂₅Ga₀.₇₅N and 11 Å of amorphous Al₂O₃, with no vacuum. The cell is a periodic stack of 13 Å of Al₀.₂₅Ga₀.₇₅N(0001), at GaN's r²SCAN lattice in the plane, and 11 Å of amorphous Al₂O₃, of about 3.2 g/cm³. The alloy's Al atoms lie at random, while its band edges are those of an ordered crystal. The channel's two faces have 12 N–Al, 10 Ga–O, 4 Al–O, 3 N–H and 1 Ga–H bonds. The film has just enough oxygen to close every shell. The learned potentials NEP89 and PET-MAD melted the film and cooled it over about 110 ps, with restraints that kept the faces' chosen bonds, the layers and a small dipole, and hindered its crystallising. It was chosen from several such quenches for a clean gap and a weak field in the channel, in r²SCAN, as Al₂O₃ on GaN(0001), whose elements were then changed. r²SCAN made and undid 24 defects in it, to let it settle, and relaxed its atoms and its period. A real interface has many local structures, and this is only one model. The disorder of so small a cell leaves a built-in field of about 0.6 V/nm in the film, in HSE06, which shifts its levels with depth. The Al₂O₃ has partly ordered, following the crystal, with its O in five planes, so it is no true glass, though its band edges are taken as the glass's.", "method": "Plane-wave PAW DFT in our DFT code, with waves that fade out about a cutoff of 510 eV and end at 561, the one k-point (¼, ¼, ¼) and 0.01 eV of Gaussian smearing. The meta-GGA r²SCAN and the screened hybrid HSE06 each relaxed all the atoms, at a fixed lattice. The learned potential PET-MAD, which knows no charge, relaxed 11 starts of the bare defect and 13 with the passivant, and proposed their forms. Rough neutral single points, and then the relaxed states' orbitals, suggested which charges could be stable with the Fermi level between about -1.0 and 4.4 eV on HSE06's scale below. No charge past ±4 was tried, nor past ±2 in a cell that differs from the clean one only by an O atom or an added H. r²SCAN relaxed the likeliest forms, and any that were built by rule, with the charge +3, +2, +1, 0 or −1 when bare and 0 with the passivant. In each charge that the passivated one held, it also relaxed any new form among the lowest two that another learned potential found from those forms and 32 or more distortions. HSE06 relaxed the lowest of them, and further starts. Each charge's lowest state was then solved again with a free spin and a search for lower electronic states. A charge counts only if it stays at the defect, and its periodic images are removed by this study's own solution of Komsa and Pasquarello's model for layered dielectrics. The single points are only of the charges that HSE06 holds. So small a cell can't show a shallow level. A layer's band edges are calculated apart, in the same functional on a k-mesh, and lined up by the potential at its inner atoms. They are the bulk material's, and lack a thin layer's confinement, though a monolayer's are those of the lone sheet. A crystal's have r²SCAN's shift from spin–orbit coupling, which nothing else has, and a glass's lie in the tails of its bands. No energy has vibrations or temperature.", "known_errors": "Against 10 measured activation energies of H₂'s reaction with dangling bonds and of the H's loss, with zero-point terms, HSE06 was 0.35 eV off on average (16% of their size). That missed our marks, but beat predicting no change between like cases. The others' mean misses were: HISS 0.36 eV (17%), r²SCAN 0.39 eV (18%). At the Si and Ge of a channel, its barriers counted from H₂ in the gas were on average 0.33 eV too low (21%), and its energies to free an H atom 0.48 eV too high (18%). Some of the measured barriers count from H₂ dissolved in the oxide, which could move that first error by 0.1 eV (6%) either way. Those are all in Si, SiGe, SiC or SiO₂, and no other material's, passivant's or step's energy was checked. r²SCAN's anharmonic X–H stretches were on average 2.6% from 12 measured ones, some of them on free surfaces. That failed our check, as it did no better between like cases than predicting no change. Against 10 measured levels of dangling bonds at Si and SiC under SiO₂, HSE06 was 0.58 eV off on average (28% of the gap). That failed our check, as it did no better between like cases than predicting no change. On Si its +1/0 levels were on average 0.31 eV too low (28%), and its 0/−1 levels 0.13 eV too high (12%). On SiC those of a C adatom over a second-layer C, which may not be the measured centre, were 2.01 eV too high (62%). On the hollow site, which was tried afterwards, its +1/0 level was 0.43 eV too low (13%), and its 0/−1 level 0.92 eV too high (28%). Against 46 measured levels of main-group defects in bulk crystals, placed in the middle of such stacks' channels, HSE06 gave a value for 43, and was 0.13 eV off on average (7% of the gap). That missed our marks, but beat predicting no change between like cases. Against 24 measured levels of transition metals placed likewise, HSE06 was 0.18 eV off on average (13% of the gap). That passed our check. Against 9 measured levels in insulators, which are less surely assigned, HSE06 gave a value for 7, and was 0.54 eV off on average (8% of the insulator's calculated gap), mostly too low. That missed our marks, but beat predicting no change between like cases. Against 36 measured valence offsets at insulators, HSE06 was 0.73 eV off on average (36% of their size), mostly too low. That missed our marks, but beat predicting no change between like cases. HSE06's isotropic hyperfine couplings were a median of 22% from 9 measured ones. That missed our marks, but beat predicting no change between like cases. This stack's HSE06 barrier for holes from Al₀.₂₅Ga₀.₇₅N into amorphous Al₂O₃, at its (0001) face, is 0.77 eV (77%) under the median of 2 laboratories' measurements. This stack's HSE06 barrier for electrons from Al₀.₂₅Ga₀.₇₅N into amorphous Al₂O₃, at its (0001) face, is 0.64 eV (30%) under one laboratory's measurement. A 4×4 k-mesh moved r²SCAN's formation energies of seven defects by up to 0.03 eV (about 1%) in a stack on Si that is 12 Å wide, and a Si vacancy's by 0.18 eV (about 5%) in one of 11 Å. The search for forms had one round unless the method says two, and it can miss a lower one, above all in a glass. After one round, a harder search put some charge over 0.1 eV lower in r²SCAN in 18 of 70 random defects, by 0.55 eV on average (19% of those formation energies) and up to 1.3. After two, a third round did so in 8 of 50 others, by 0.47 eV on average (23% of those formation energies) and up to 1.0. A state with fewer than two unpaired electrons had our DFT code's light search for lower electronic states, and its standard one lowered none of 180 such states. In 139 defects, VASP's r²SCAN levels on the same structures differed by 0.02 eV on average (0.8% of the first layer's HSE06 gap). In 73 cases drawn at random, a wider search from another seed found a passivated form over 0.1 eV lower in r²SCAN for 21, by up to 3.44 eV (74% of its binding energy). In 69 cases, VASP's r²SCAN binding energy on the same structures differed by 0.03 eV on average (0.5%).", "notes": ["The passivated site is the clean stack's own, which was built round this H.", "In each charge the search preferred forms in which the passivant stays as a cap on that atom. One with other bonds can be lower.", "The lone interstitial: In HSE06's charge +1 it brings the new bonds Ga46–H286 and N61–H286. In HSE06's charge −1 it brings the new bonds Al47–H286, Ga48–H286 and Ga52–H286.", "With the passivant: No other charge was run, as no form had an orbital at the defect that could take one in that range. This cell can't show a shallow level."], "conventions": "Edges, levels and orbitals count from each functional's own valence edge of Al₀.₂₅Ga₀.₇₅N, where that layer comes nearest to the bare defect, though a lone interstitial inside that layer counts from the edge at its own place. A built-in field makes that edge vary with depth, which moves any energy that changes the charge. A binding energy is what it takes to remove the passivant, and a reaction energy is negative where passivation gives energy off. An energy at an edge or at mid-gap has the Fermi level there in Al₀.₂₅Ga₀.₇₅N, and each defect in its lowest held charge. Atoms keep their numbers in the clean stack, added ones follow those, and z runs across the layers. Each near atom is at its periodic image nearest the defect, so a bond may cross the cell's edge. An IAO charge is an atom's charge in our DFT code's intrinsic atomic orbitals.", "band_edges_eV": {"HSE06": {"Al₀.₂₅Ga₀.₇₅N": {"valence": 0.0, "conduction": 3.71}, "amorphous Al₂O₃": {"valence": -1.03, "conduction": 4.41}}, "HISS": {"Al₀.₂₅Ga₀.₇₅N": {"valence": 0.0, "conduction": 4.6}, "amorphous Al₂O₃": {"valence": -1.26, "conduction": 5.24}}, "TASK": {"Al₀.₂₅Ga₀.₇₅N": {"valence": 0.0, "conduction": 3.67}, "amorphous Al₂O₃": {"valence": -0.84, "conduction": 5.27}}, "r²SCAN": {"Al₀.₂₅Ga₀.₇₅N": {"valence": 0.0, "conduction": 2.89}, "amorphous Al₂O₃": {"valence": -0.76, "conduction": 3.61}}, "G₀W₀ from HSE06, in the bulk crystal, on HSE06's scale, with no like correction to the defect's levels": {"known_error": "G₀W₀'s edges aren't shown to be better than the hybrids'. It has no vertex terms or vibrations, its gap of Si is 1.41 eV, or 26% over the 1.12 measured at room temperature, and a start from r²SCAN made seven crystals' gaps 6 to 15% narrower.", "Al₀.₂₅Ga₀.₇₅N": {"valence": -0.83, "conduction": 3.65}}}, "binding_energy_eV": {"against a free H atom": {"with both in charge 0": {"HSE06": 4.81, "HISS": 4.83, "r²SCAN": 4.76}, "at the valence edge": {"HSE06": 4.81, "HISS": 4.83, "r²SCAN": 4.76}, "at mid-gap": {"HSE06": 4.51, "HISS": 4.55, "r²SCAN": 4.35}, "at the conduction edge": {"HSE06": 2.66, "HISS": 2.25, "r²SCAN": 2.91}}, "against interstitial H, as found at one place 5.0 Å into the Al₀.₂₅Ga₀.₇₅N": {"at the valence edge, where HSE06 gives that the charge +1": {"HSE06": 1.77, "r²SCAN": 2.24}, "at mid-gap, where HSE06 gives that the charge +1": {"HSE06": 3.33, "r²SCAN": 3.28}, "at the conduction edge, where HSE06 gives that the charge −1": {"HSE06": 1.69, "r²SCAN": 2.09}}}, "reaction_energy_at_mid-gap_eV": {"exchanging atoms with H₂ molecules": {"HSE06": -2.25, "HISS": -2.28, "r²SCAN": -2.02}}, "effect on the gap of Al₀.₂₅Ga₀.₇₅N": {"bare, it has a deep level in the gap; with the passivant, it is neutral across the gap": ["HSE06", "HISS", "r²SCAN"]}, "lowest_held_charges_as_the_Fermi_level_rises_through_that_gap": {"bare": {"HSE06": ["0", "−1"], "HISS": ["0", "−1"], "TASK": ["0", "−1"], "r²SCAN": ["0", "−1"]}, "passivated": {"HSE06": ["0"], "HISS": ["0"], "r²SCAN": ["0"]}}, "charge_transition_levels_eV": {"bare": {"0/−1": {"HSE06": 1.56, "HISS": 2.01, "TASK": 1.0, "r²SCAN": 1.04}}, "passivated": "No deep level was found."}, "agreement_of_the_functionals": {"spread_of_the_binding_energy_at_mid-gap": "0.20 eV, or 4% of HSE06's binding energy", "all_give_the_reaction_with_the_elements_one_sign": true, "all_give_one_effect_on_the_gap": true}, "bare_at_mid-gap_in_HSE06": [{"charge": "−1", "net_spin_moment_mu_B": 0, "atoms": [{"atom": "N4", "bonds_angstrom": {"Al22": 1.809, "Ga19": 1.861, "Ga18": 1.866}, "bond_angles_degrees": [112.0, 115.6, 116.0], "iao_charge": -0.99, "iao_charge_in_the_clean_stack": -0.87}], "largest_move_of_a_host_atom_angstrom": {"within 5 Å": 0.1, "beyond": 0.06}, "localised_orbitals": [{"eV": 1.07, "spin": "both", "filling": 1.0, "share_on_the_near_atoms": 0.91, "largest_shares": {"N4": 0.63}}], "included_correction_for_periodic_images_eV": 0.11}], "passivated_in_HSE06": [{"charge": "0", "net_spin_moment_mu_B": 0, "atoms": [{"atom": "N4", "bonds_angstrom": {"H167": 1.02, "Al22": 1.905, "Ga19": 1.961, "Ga18": 1.968}, "bond_angles_degrees": [104.7, 106.2, 108.5, 110.0, 113.2, 113.7], "iao_charge": -0.87, "iao_charge_in_the_clean_stack": -0.87}, {"atom": "H167", "bonds_angstrom": {"N4": 1.02}, "iao_charge": 0.31, "iao_charge_in_the_clean_stack": 0.31}], "distances_across_the_defect_angstrom": {"N4–H167": 1.02}, "largest_move_of_a_host_atom_angstrom": {"within 5 Å": 0.0, "beyond": 0.0}, "included_correction_for_periodic_images_eV": 0.0, "near_atoms_angstrom": {"N4": [0.02, -0.01, 0.51], "H167": [-0.02, 0.01, -0.51], "Al22": [1.77, 0.48, 1.07], "Ga19": [-1.36, 1.26, 1.08], "Ga18": [-0.5, -1.84, 1.03], "O264": [-2.05, -0.36, -1.83], "O242": [0.66, 1.95, -1.95], "N8": [2.99, -0.8, 0.43], "O245": [1.66, -1.6, -2.12], "N5": [-0.92, 3.0, 0.29], "N9": [2.23, 2.24, 0.48], "N3": [0.81, -3.1, 0.34], "N13": [-2.25, -2.3, 0.34], "N14": [-3.16, 0.75, 0.55], "N37": [1.68, 0.47, 2.96], "Al220": [-0.91, 2.88, -1.66], "N33": [-0.48, -1.79, 2.98], "N34": [-1.33, 1.21, 3.02], "Al49": [-0.04, -0.05, 3.6]}}], "hydrogen's_vibrations_in_r²SCAN": {"charge": "0", "stretches_with_only_that_bond's_atoms_moving_per_cm": [{"bond": "N4–H167", "length_angstrom": 1.022, "with_H": {"harmonic": 3423, "anharmonic_fundamental": 3275}, "with_D": {"harmonic": 2501, "anharmonic_fundamental": 2422}}], "harmonic_modes_of_its_H_with_all_other_atoms_held_per_cm": [913, 964, 3316], "their_zero_point_energy_eV": {"H": 0.322, "D": 0.228}}, "run_times": ["r²SCAN relaxation in our DFT code, 36 runs (284 to 286 atoms): 55 to 600 s each on 16 vCPUs (AMD EPYC, Intel Xeon).", "search of the defect's forms with the learned potential PET-MAD, 4 runs (284 to 286 atoms): 240 to 440 s each on 16 vCPUs (AMD EPYC, Intel Xeon).", "r²SCAN single point with a search for lower states in our DFT code, 9 runs (284 to 286 atoms): 111 to 973 s each on 16 vCPUs (AMD EPYC, Intel Xeon).", "r²SCAN rough single points on the proposed forms in our DFT code, 11 runs (284 to 286 atoms): 43 to 200 s each on 16 vCPUs (AMD EPYC, AMD EPYC 9755, Intel Xeon, Intel Xeon 6975P-C).", "HSE06 relaxation in our DFT code, 6 runs (285 to 286 atoms): 204 to 749 s each on 16 vCPUs (AMD EPYC, Intel Xeon).", "HSE06 single point with a search for lower states in our DFT code, 4 runs (284 to 285 atoms): 36 to 62 s each on one H200.", "HSE06 relaxation in our DFT code, 3 runs (284 atoms): 18 to 26 s each on one H200.", "HISS single point with a search for lower states in our DFT code, 3 runs (284 to 285 atoms): 54 to 78 s each on one H200.", "TASK single point with a search for lower states in our DFT code, 3 runs (284 to 285 atoms): 141 to 367 s each on 16 vCPUs (AMD EPYC, Intel Xeon).", "relaxations with a learned potential, and not DFT, 7 runs (285 to 286 atoms): 5 to 12 s each on one shared H100.", "HSE06 single point with a search for lower states in our DFT code, 3 runs (285 to 286 atoms): 887 to 2,743 s each on 32 vCPUs (Intel Xeon).", "HISS single point with a search for lower states in our DFT code (285 atoms): 641 s on 32 vCPUs (AMD EPYC).", "r²SCAN displacements of hydrogen in our DFT code (285 atoms): 773 s on 16 vCPUs (Intel Xeon).", "HSE06 relaxation in our DFT code, 2 runs (286 atoms): 295 to 306 s each on 32 vCPUs (AMD EPYC).", "HSE06 single point with a search for lower states in our DFT code (286 atoms): 36 s on one H100."]}